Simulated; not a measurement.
{"formula": "Tl2AgCaBr5", "space_group": "Cmc2_1", "property": "refractive index and optical absorption", "method": {"name": "r²SCAN with spin–orbit coupling, by independent particles, with the shift that would give HSE06's gap without the coupling, and without excitons, local fields or phonons", "program": "dft", "known_error": "In our tests it missed 15 measured gaps of compounds of Tl, Pb or Bi by 0.4 eV on average, mostly too low, and eight refractive indices were 4% too high."}, "notes": ["Each transition is smeared by 0.1 eV, which limits how well an onset is placed.", "In our tests on five halides of Tl or Pb, HSE06's gap with the coupling was 0.4 to 1.0 eV narrower than the measured one.", "The remaining notes are on the crystal's structure and ground state.", "r²SCAN+rVV10 puts Cu's and Ag's filled d levels too high, so such a compound's gap is typically 1 to 2 eV too narrow, and can close.", "With spin–orbit coupling a gap in r²SCAN+rVV10 is usually too narrow, so it needn't be nearer the real one than the gap without."], "caution": "The crystal's structure or ground state is in some doubt; see the notes after the results.", "structure": {"cell": {"a": 4.324, "b": 18.632, "c": 13.75}, "sites": [["Tl", "4a", 0, 0.1091, 0], ["Tl", "4a", 0, 0.1299, 0.3728], ["Ag", "4a", 0, 0.4765, 0.2381], ["Ca", "4a", 0, 0.2049, 0.6732], ["Br", "4a", 0, 0.052, 0.6342], ["Br", "4a", 0, 0.287, 0.0316], ["Br", "4a", 0, 0.3089, 0.3143], ["Br", "4a", 0, 0.3597, 0.6833], ["Br", "4a", 0, 0.4932, 0.9216]], "relaxed_in": "r²SCAN+rVV10", "starting_structure": "a calculated one from the Alexandria database"}, "values": {"refractive_index_at_long_wavelengths": 2.09, "electronic_permittivity": 4.36, "refractive_index_at_589_nm": 2.18, "refractive_index_at_589_nm_by_polarisation": {"along a": 2.19, "along b": 2.18, "along c": 2.15}, "birefringence_at_long_wavelengths": 0.029, "birefringence_at_589_nm": 0.037, "abbe_number": 16, "onset_of_direct_absorption_at_1_per_μm_eV": 3.58, "onset_above_band_gap_eV": 0.33, "onset_of_direct_absorption_at_10_per_μm_eV": 3.99, "direct_absorption_at_589_nm_per_μm": 0, "efficiency_of_an_ideal_solar_cell_0.5_μm_thick_by_direct_absorption_percent": 0.9}, "ground_state": {"method": "r²SCAN+rVV10", "program": "dft", "energy_above_hull_meV_per_atom": 13, "magnetic_order": "none"}, "notes_on_the_results": {"notes": ["Every transition is moved up by 0.46 eV, which without the coupling would make the least direct gap 3.76 eV, as in HSE06. The coupling narrows r²SCAN's least direct gap by 0.22 eV, to 3.07 eV, which the shift makes 3.53 eV. It narrows r²SCAN's band gap by 0.34 eV, and the same change turns the 3.58 eV in HSE06 into 3.25 eV.", "Some polarisation reaches 1 per μm at 3.55 eV, and at 3.65 eV all of them do, a spread of 0.10 eV. By axis, it is first reached at 3.55 eV along a, 3.65 eV along b and 3.59 eV along c.", "Up to 11 eV, the mean ε₂, smoothed by 0.1 eV, has a peak of 5.9 at 6.2 eV.", "Without the coupling, by the same functional and shift, absorption would reach 1 per μm at 3.86 eV, which is 0.28 eV above its band gap of 3.58 eV; the spread between polarisations would be 0.34 eV; the index at 589 nm would be 2.14; the Abbe number would be 19.1; a film's efficiency would be 0.2%.", "The remaining notes are on the crystal's structure and ground state.", "The crystal's relaxation moved far from the starting structure."]}, "run_times": {"this_property": ["r²SCAN single point, 2 runs (18 atoms): 25 s (20 k-points) and 59 s (80 k-points) on 4 vCPUs (Intel Xeon).", "r²SCAN single point with band energies, 2 runs (18 atoms, 20 k-points): 11 s (bands at 24 k-points) and 17 s (bands at 54 k-points) on 16 vCPUs (AMD EPYC).", "r²SCAN single point with band energies, 2 runs (18 atoms, 20 k-points, bands at 14 k-points): 42 to 47 s each on 4 vCPUs (Intel Xeon).", "HSE06 single point with band energies (18 atoms, 10 k-points, bands at 6 k-points): 29 s on 16 vCPUs (AMD EPYC).", "r²SCAN+SOC single point with band energies (18 atoms, 20 k-points, with a search for the band edges over many further k-points): 41 s on 16 vCPUs (AMD EPYC).", "r²SCAN+SOC single point with independent-particle optics (18 atoms, 24 k-points, 648-point k-mesh for the optics, 394 bands): 12 min on 16 vCPUs (AMD EPYC).", "r²SCAN single point with independent-particle optics (18 atoms, 24 k-points, 648-point k-mesh for the optics, 197 bands): 2.3 min on 16 vCPUs (AMD EPYC).", "r²SCAN single point with independent-particle optics (18 atoms, 40 k-points, 20-point k-mesh for the optics, 197 bands, k·p interpolation between the k-points): 3.8 min on 4 vCPUs (Intel Xeon).", "Together these used 4.6 vCPU-hours."]}}